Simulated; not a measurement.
{"formula": "C16H9F4IN4O", "space_group": "P-1", "property": "orbital make-up of the electronic states", "method": {"name": "r²SCAN+rVV10, with Löwdin's projections of the states", "program": "our DFT code", "known_error": "In our tests on 61 crystals, our DFT code and VASP agreed within 0.05 eV on a centre and 1 point on a share nine times in ten, but another choice of orbitals often changes a share by 10 to 60% of itself, and typically moves a centre by 0.1 eV, or by 0.3 for an early metal's d and 0.7 for a metal's p."}, "notes": ["Our DFT code projects the states on free atoms' orbitals, made orthogonal by Löwdin's method, and our own script averages over energy, so counts and shares are approximate.", "A shell's centre is the mean energy of the middle 80% of its filled states, over all its element's atoms, and its marks are the means around their 10% and 90% points. Its count includes its share of the bonds, so a formally empty shell has one too.", "Energies are from the valence-band top, and states are counted down to −12 eV. A shell may have gaps between its marks, so its centre is a mean and needn't be a level. Weight in a distant band can pull a mark far out, and the centre too.", "The shares of the highest filled and the lowest empty state are means over any states that are degenerate with them. Those within 0.3 eV can differ, since a flatter band nearby can outweigh that state.", "The rest of the states lies in shells that aren't named, such as most elements' outer s, or in no orbital, as between the atoms.", "These states are calculated without spin–orbit coupling, which would split I 5p."], "caution": "Some of these results are doubtful; see the notes after them.", "values": {"filled_shells": {"C 2p": {"electrons_per_atom": 2.6, "centre_eV": -5.61, "lower_mark_eV": -10.3, "upper_mark_eV": -1.3}, "H 1s": {"electrons_per_atom": 0.7, "centre_eV": -6.5, "lower_mark_eV": -10.7, "upper_mark_eV": -3.5}, "O 2p": {"electrons_per_atom": 4.6, "centre_eV": -4.84, "lower_mark_eV": -9.5, "upper_mark_eV": -1.2}, "N 2p": {"electrons_per_atom": 3.4, "centre_eV": -4.59, "lower_mark_eV": -9.7, "upper_mark_eV": -1.0}, "I 5p": {"electrons_per_atom": 4.8, "centre_eV": -1.74, "lower_mark_eV": -4.7, "upper_mark_eV": -0.4}, "F 2p": {"electrons_per_atom": 5.2, "centre_eV": -6.52, "lower_mark_eV": -9.7, "upper_mark_eV": -3.8}}, "shares_within_0.3_eV_of_the_valence_band_top_percent": {"C 2p": 45, "I 5p": 30, "O 2p": 15, "F 2p": 5, "N 2p": 3, "the rest": 2}, "shares_within_0.3_eV_of_the_conduction_band_bottom_percent": {"N 2p": 63, "C 2p": 34, "the rest": 2}, "shares_of_the_highest_filled_state_percent": {"C 2p": 43, "I 5p": 34, "O 2p": 14, "F 2p": 5, "N 2p": 3, "the rest": 1}, "shares_of_the_lowest_empty_state_percent": {"N 2p": 62, "C 2p": 34, "the rest": 3}}, "structure": {"cell": {"a": 6.005, "b": 9.703, "c": 13.557, "alpha": 81.12, "beta": 87.23, "gamma": 78}, "sites": [["C", "2i", 0.0467, 0.4489, 0.2807], ["C", "2i", 0.0629, 0.7115, 0.0321], ["C", "2i", 0.095, 0.9397, 0.1231], ["C", "2i", 0.1001, 0.1184, 0.8613], ["C", "2i", 0.1166, 0.2343, 0.9076], ["C", "2i", 0.1205, 0.3573, 0.212], ["C", "2i", 0.168, 0.5497, 0.2983], ["C", "2i", 0.2066, 0.0536, 0.4006], ["C", "2i", 0.2641, 0.8782, 0.0615], ["C", "2i", 0.3216, 0.3611, 0.156], ["C", "2i", 0.3654, 0.5563, 0.2417], ["C", "2i", 0.3737, 0.9985, 0.3352], ["C", "2i", 0.4061, 0.2181, 0.4341], ["C", "2i", 0.4166, 0.8292, 0.6296], ["C", "2i", 0.4397, 0.4653, 0.1722], ["C", "2i", 0.4346, 0.9403, 0.6808], ["H", "2i", 0.0568, 0.6222, -0.006], ["H", "2i", 0.055, 0.0086, 0.4146], ["H", "2i", 0.1109, 0.0316, 0.1562], ["H", "2i", 0.266, 0.281, 0.8962], ["H", "2i", 0.268, 0.7813, 0.64], ["H", "2i", 0.3591, 0.9085, 0.2996], ["H", "2i", 0.419, 0.9192, 0.0471], ["H", "2i", 0.4136, 0.3042, 0.4757], ["H", "2i", 0.4613, 0.7268, 0.9448], ["O", "2i", 0.3859, 0.2683, 0.0928], ["N", "2i", 0.2205, 0.1613, 0.4494], ["N", "2i", 0.2475, 0.9897, 0.742], ["N", "2i", 0.2497, 0.7667, 0.0164], ["N", "2i", 0.291, 0.0641, 0.8034], ["I", "2i", 0.0472, 0.6837, 0.4046], ["F", "2i", -0.0011, 0.2598, 0.2001], ["F", "2i", 0.1461, 0.5639, 0.6683], ["F", "2i", 0.3707, 0.5217, 0.8828], ["F", "2i", 0.4877, 0.6541, 0.2516]], "relaxed_in": "r²SCAN+rVV10", "starting_structure": "a measured one from the Crystallography Open Database"}, "ground_state": {"method": "r²SCAN+rVV10", "program": "our DFT code", "energy_above_hull_meV_per_atom": 389, "magnetic_order": "none"}, "notes_on_the_results": {"notes": ["What a shell has below the lowest energy that is counted, as in the 2s bands of N, O and F, is left out, so its count can be short. That limit may run through a band here, so the marks and centres of C 2p and H 1s may depend on it.", "The remaining notes are on the crystal's structure and ground state.", "Its volume ends 5% smaller than in the measured structure from which it began. The calculation leaves out thermal and zero-point expansion.", "In our tests on crystals of molecules, so narrow a gap in r²SCAN+rVV10 was typically 25 to 40% narrower than HSE06's, which may itself be too narrow."]}, "run_times": {"this_property": ["Our DFT code, r²SCAN+rVV10 single point with density of states (70 atoms, 45 k-points, 300-point k-mesh for the density of states): 6.2 min on 16 vCPUs (Intel Xeon)."]}}